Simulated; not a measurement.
{"subject": "A step of wet etching: the W–O bond of WO₂(OH)–OWO₂OH, attacked in water by H₂O₂, keeping its O–O bond, with 3 further water molecules", "context": "The cluster is a free molecule that stands for one site of WO₃, as on the metal in an oxidising bath, with no lattice to hold it. A metal starts with at most four neighbours here, fewer than it has in many solids, and so may react far more easily than its film. Its levels include its uptake of water, which is taken to be fast, so they aren't like for like with a nonmetal's. It can take up only the case's own few waters, which it shares with any second metal, so it may still have too few. The etchant is met in peroxide baths. Clusters and etchants are crossed systematically, so this needn't be a workable etch, and one step's rate isn't a film's etch rate.", "cluster_smiles": "[O]=[W](=[O])([OH])[O:2][W:1](=[O])(=[O])[OH]", "etchant_smiles": "[OH:3]O", "numbered_atoms": "1 is the centre, 2 leaves it, and 3 or an atom like it attacks. Protons on N, O, S and halogens are free to move, so the names are of the starting forms.", "total_charge": 0, "method": {"search": "A learned potential (OrbMol-v2), with a correction for the solvent that we fitted to DFT, searched at random for the complexes, intermediates and saddles, with protons passing directly or by way of the other molecules. It kept only paths on which the named etchant breaks the named bond, though a water may bind the centre too, and which leave the cluster's other bonds whole. So an attack by another of the molecules, on another bond or on a capping group may be faster. It also left out structures with a further bridge to a metal, which can be much lower. Most of that search ran on a quicker network that we taught to copy the potential, which then refined the lowest. A second search tried more of the waters on each metal, and other ways of sharing them and their protons, at the minima and saddles of the likelier paths, and a third did so again at those that then seemed to decide the barrier. DFT converged those that seemed clearly lower, and ωB97M-V chose among them. B3LYP-D4 binds each of a metal's ligands about 10 kJ/mol more weakly than ωB97M-V. That, and its liking for H₃O⁺, were then allowed for in choosing those forms, the paths and the side wells. All structures are closed shells, so no path by way of radicals, or of the solid's own electrons and holes, was searched.", "structures_and_vibrations": "B3LYP-D4 in PySCF, in a C-PCM continuum of water with SMD's radii (but at least 2 Å for metals), then converged the lowest candidates, followed each saddle downhill to both its ends by relaxations in short steps, and gave the vibrations, by differences of its forces. Its basis is def2-SVP on H to F, and def2-TZVP on heavier atoms without the main groups' f functions, with diffuse functions on N, chalcogens and halogens. Every structure, vibration and energy here is from DFT or beyond. ", "energies": "Final energies are single points by PySCF, in the def2-TZVPD basis with density fitting, in SMD's continuum of water at 25 °C, with SMD18's radii for Br and I and at least 2 Å for each metal. Elements past Kr have def2's scalar-relativistic core potentials, and there is no other relativity, no spin–orbit coupling and no counterpoise correction. The second continuum is C-PCM, with 1.2 times the van der Waals radii (1.32 Å for H, and at least 2.4 Å for metals) and no surface tensions. The values in a vacuum are on the same structures. There most ions with two or more negative charges don't bind their last electrons, which only the basis holds in. CCSD(T) is a composite estimate of its basis limit in a vacuum, with ωB97M-V's solvation energy added: Hartree–Fock in quadruple zeta, MP2's correlation extrapolated from triple and quadruple zeta (both by PySCF), and Psi4's DLPNO-CCSD(T) less its local MP2 in triple zeta, with its normal cut-offs, but for a tight one on pairs and looser ones on triples. The bases are jun-cc-pV(n+d)Z for H, B to F and Al to Cl, cc-pwCVnZ for the d block, and aug-cc-pwCVnZ less its highest diffuse shell for the heavier p block, with core potentials from Cu on. The d block's outer cores and the heavier p block's d shells are correlated, and other cores are frozen. On 14 small reactions of ours, the local approximation was 0.014 eV (0.6% of their mean size) from canonical CCSD(T) on average, and at most 0.04 eV (3%), and bound every complex a little too weakly.", "charges_and_bond_orders": "Charges, Wiberg's bond orders (both in intrinsic atomic orbitals) and frontier levels are ωB97M-V's in SMD. Atoms are numbered by their lines in that point's own structure, and angles are in degrees.", "free_energies": "A free energy adds to each method's energy the zero-point and thermal terms of a rigid rotor and harmonic oscillator, with Grimme's free-rotor entropy for soft modes, at 1 mol/L. Each state is the lowest arrangement that was found for it, with no symmetry number or entropy of conformers, so values are for one bond. Changes of conformer and of hydrogen bonds, the moves of protons away from an intermediate's centre or within the reactants' and products' complexes, and a metal's uptake of water are all taken to be fast.", "barriers_and_rates": "The barrier is the largest rise in free energy along the path, from the separate reactants, their complex, or any intermediate that is reached before that rise's top. B3LYP-D4, with estimated thermal terms, judges which minima off the path are so reached. But where such a minimum seemed deep enough to raise the barrier, and its way in lay within about 30 kJ/mol of that top, ωB97M-V at 25 °C settles it for all methods. Every method's barrier is along the path that is lowest by ωB97M-V, which needn't be its own lowest. Rates are Eyring's, with no tunnelling or recrossing. The continuum is that of pure water at 25 °C at every temperature, which is a rough stand-in for a hot or concentrated bath, and its own entropy is counted in the energy. Bringing molecules together costs a gas's entropy here, so a barrier from the separate reactants probably grows too fast with temperature, by roughly 15 kJ/mol in 100 K, and these rates give no reliable activation energy."}, "known_errors": "These calculations missed their check against measurements, in every method. On 31 measured rates of molecules in water, ωB97M-V's barriers are 13 kJ/mol (17%) off on average, which is over a hundredfold in rate. It orders 49 of 53 clearly different pairs of molecules' rates rightly, but its differences are about as far off as the measured ones are large. Against 19 etch rates of Si, Ge and their compounds, each taken as one site's barrier, it's 27 kJ/mol (30%) off, and orders only 16 of 21 clear pairs rightly, so it doesn't predict selectivities. Its 22 activation energies are 30 kJ/mol (51%) too low on average. No molecule tested an oxidation, fluoride's attack on Si, or any bond of Si or Ge but Si–O, and nothing tested HfO₂, ZrO₂, a low-k film or any III–V compound but AlN. For metals, ωB97M-V's barriers are 15 kJ/mol (29%) too low on average for eight exchanges on dissolved Al and Ga. Against nine etch rates of metals' oxides they are 44 (54%) too low, and order only 8 of 14 clear pairs rightly. In our own tests, three new searches in place of the one, with an earlier and less thorough way of following them up, moved 102 barriers by 4 kJ/mol (6%) on average, 13 of them by over 10, and by at most 26. Converging and vibrating the structures again in a triple-zeta basis on every atom moved 21 smaller cases' barriers by 1.2 kJ/mol (1.4%) on average, and by at most 4. The forces leave out the grid's response. Adding it, on a finer grid, moved 34 structures' free energies by 0.3 kJ/mol on average (0.4% of a typical barrier), and by at most 3.", "separate_reactants": {"about": "The zero of every level is the cluster alone at 1 mol/L, and the etchant together with its waters at 1 mol/L, each in the continuum. Its metal has taken up no more water there, so the other levels include any that it then binds.", "cluster": {"centre": "W6", "centre's_charge": 2.16, "centre's_neighbours": [{"atoms": "W6–O5", "group": "O(W), which leaves", "length_ang": 1.892, "bond_order": 0.8, "charge": -0.81, "hydrogen_bonds_accepted": 0}, {"atoms": "W6–O7", "group": "OH", "length_ang": 1.877, "bond_order": 0.91, "charge": -0.78, "hydrogen_bonds_accepted": 0, "angle_from_the_leaving_atom": 113}, {"atoms": "W6–O8", "group": "O", "length_ang": 1.726, "bond_order": 1.68, "charge": -0.71, "hydrogen_bonds_accepted": 0, "angle_from_the_leaving_atom": 110}, {"atoms": "W6–O9", "group": "O", "length_ang": 1.725, "bond_order": 1.69, "charge": -0.71, "hydrogen_bonds_accepted": 0, "angle_from_the_leaving_atom": 109}], "highest_filled_eV": -11.31, "lowest_empty_eV": 0.129, "imaginary_modes_counted_as_real_per_cm": ["20i"]}, "etchant_with_its_waters": {"molecules": "H₂O₂ + 3 H₂O", "highest_filled_eV": -10.452}}, "mechanism": "binding first: the metal takes a new group, beside its waters or in place of one, and the bond breaks afterwards", "lowest_path_found": [{"point": "the reactants' complex", "molecules": "W₂H₆O₉ + H₂O₂ + H₂O", "free_energy_at_25_C_kJ_per_mol": {"ωB97M-V": -30.7, "PBE0-D3(BJ)": -27.0, "r²SCAN-D4": -37.8, "LC-ωPBE-D3(BJ)": -31.5, "ωB97M-V in C-PCM": -55.0}, "energy_without_thermal_terms_by_ωB97M-V_kJ_per_mol": -106.5, "centre": "W6", "centre's_charge": 2.07, "centre's_neighbours": [{"atoms": "W6–O5", "group": "O(W), which leaves", "length_ang": 1.992, "bond_order": 0.57, "charge": -0.8, "hydrogen_bonds_accepted": 0}, {"atoms": "W6–O7", "group": "O", "length_ang": 1.746, "bond_order": 1.58, "charge": -0.7, "hydrogen_bonds_accepted": 1, "angle_from_the_leaving_atom": 96}, {"atoms": "W6–O8", "group": "O", "length_ang": 1.73, "bond_order": 1.72, "charge": -0.67, "hydrogen_bonds_accepted": 0, "angle_from_the_leaving_atom": 98}, {"atoms": "W6–O9", "group": "OH", "length_ang": 1.923, "bond_order": 0.81, "charge": -0.81, "hydrogen_bonds_accepted": 0, "angle_from_the_leaving_atom": 154}, {"atoms": "W6–O12", "group": "OH₂", "length_ang": 2.294, "bond_order": 0.24, "charge": -0.75, "hydrogen_bonds_accepted": 0, "angle_from_the_leaving_atom": 81}, {"atoms": "W6–O13", "group": "OH₂", "length_ang": 2.301, "bond_order": 0.24, "charge": -0.74, "hydrogen_bonds_accepted": 0, "angle_from_the_leaving_atom": 76}], "imaginary_modes_counted_as_real_per_cm": ["22i"]}, {"point": "saddle 1", "what": "Between the two ends of its descents, W6–O11 forms.", "unstable_mode_per_cm": "96i", "that_mode_mostly_changes": ["W6–O11"], "free_energy_at_25_C_kJ_per_mol": {"ωB97M-V": -21.2, "PBE0-D3(BJ)": -6.3, "r²SCAN-D4": -25.1, "LC-ωPBE-D3(BJ)": -21.1, "ωB97M-V in C-PCM": -49.0}, "energy_without_thermal_terms_by_ωB97M-V_kJ_per_mol": -97.9, "centre": "W6", "centre's_charge": 2.08, "centre's_neighbours": [{"atoms": "W6–O5", "group": "O(W), which leaves", "length_ang": 1.876, "bond_order": 0.86, "charge": -0.83, "hydrogen_bonds_accepted": 0}, {"atoms": "W6–O7", "group": "O", "length_ang": 1.732, "bond_order": 1.66, "charge": -0.72, "hydrogen_bonds_accepted": 0, "angle_from_the_leaving_atom": 108}, {"atoms": "W6–O8", "group": "O", "length_ang": 1.735, "bond_order": 1.66, "charge": -0.72, "hydrogen_bonds_accepted": 0, "angle_from_the_leaving_atom": 101}, {"atoms": "W6–O9", "group": "OH", "length_ang": 1.94, "bond_order": 0.74, "charge": -0.81, "hydrogen_bonds_accepted": 1, "angle_from_the_leaving_atom": 133}, {"atoms": "W6–O11", "group": "OH(O)", "length_ang": 3.097, "bond_order": 0.04, "charge": -0.39, "hydrogen_bonds_accepted": 1, "angle_from_the_leaving_atom": 74}, {"atoms": "W6–O14", "group": "OH₂", "length_ang": 2.383, "bond_order": 0.2, "charge": -0.75, "hydrogen_bonds_accepted": 0, "angle_from_the_leaving_atom": 79}]}, {"point": "intermediate 1", "what": "an intermediate with the bond whole, and a new group other than water on the metal", "molecules": "W₂H₁₀O₁₂", "free_energy_at_25_C_kJ_per_mol": {"ωB97M-V": -37.0, "PBE0-D3(BJ)": -19.6, "r²SCAN-D4": -45.4, "LC-ωPBE-D3(BJ)": -36.8, "ωB97M-V in C-PCM": -74.6}, "energy_without_thermal_terms_by_ωB97M-V_kJ_per_mol": -114.9, "centre": "W6", "centre's_charge": 2.07, "centre's_neighbours": [{"atoms": "W6–O5", "group": "O(W), which leaves", "length_ang": 1.912, "bond_order": 0.77, "charge": -0.83, "hydrogen_bonds_accepted": 0}, {"atoms": "W6–O7", "group": "O", "length_ang": 1.762, "bond_order": 1.48, "charge": -0.75, "hydrogen_bonds_accepted": 2, "angle_from_the_leaving_atom": 97}, {"atoms": "W6–O8", "group": "O", "length_ang": 1.728, "bond_order": 1.7, "charge": -0.69, "hydrogen_bonds_accepted": 0, "angle_from_the_leaving_atom": 102}, {"atoms": "W6–O9", "group": "OH", "length_ang": 1.928, "bond_order": 0.79, "charge": -0.82, "hydrogen_bonds_accepted": 0, "angle_from_the_leaving_atom": 150}, {"atoms": "W6–O11", "group": "OH(O)", "length_ang": 2.492, "bond_order": 0.15, "charge": -0.41, "hydrogen_bonds_accepted": 0, "angle_from_the_leaving_atom": 81}, {"atoms": "W6–O14", "group": "OH₂", "length_ang": 2.266, "bond_order": 0.26, "charge": -0.71, "hydrogen_bonds_accepted": 0, "angle_from_the_leaving_atom": 76}]}, {"point": "saddle 2", "what": "Between the two ends of its descents, H20 moves from O10 to O3.", "unstable_mode_per_cm": "406i", "that_mode_mostly_changes": ["O10–H20", "O3–H20"], "free_energy_at_25_C_kJ_per_mol": {"ωB97M-V": -8.0, "PBE0-D3(BJ)": 7.5, "r²SCAN-D4": -23.9, "LC-ωPBE-D3(BJ)": -10.4, "ωB97M-V in C-PCM": -40.2}, "energy_without_thermal_terms_by_ωB97M-V_kJ_per_mol": -85.4, "centre": "W6", "centre's_charge": 2.04, "centre's_neighbours": [{"atoms": "W6–O5", "group": "O(W), which leaves", "length_ang": 1.971, "bond_order": 0.62, "charge": -0.79, "hydrogen_bonds_accepted": 0}, {"atoms": "W6–O7", "group": "O", "length_ang": 1.737, "bond_order": 1.65, "charge": -0.72, "hydrogen_bonds_accepted": 0, "angle_from_the_leaving_atom": 98}, {"atoms": "W6–O8", "group": "O", "length_ang": 1.739, "bond_order": 1.66, "charge": -0.71, "hydrogen_bonds_accepted": 0, "angle_from_the_leaving_atom": 98}, {"atoms": "W6–O9", "group": "OH", "length_ang": 1.934, "bond_order": 0.77, "charge": -0.83, "hydrogen_bonds_accepted": 0, "angle_from_the_leaving_atom": 151}, {"atoms": "W6–O10", "group": "O(O)", "length_ang": 2.296, "bond_order": 0.26, "charge": -0.5, "hydrogen_bonds_accepted": 1, "angle_from_the_leaving_atom": 80}, {"atoms": "W6–O14", "group": "OH₂", "length_ang": 2.328, "bond_order": 0.22, "charge": -0.73, "hydrogen_bonds_accepted": 0, "angle_from_the_leaving_atom": 76}], "other_changing_bonds": [{"atoms": "O3–H20", "length_ang": 1.15, "bond_order": 0.48}, {"atoms": "O10–H20", "length_ang": 1.267, "bond_order": 0.36}]}, {"point": "intermediate 2", "what": "an intermediate with the bond whole, and a new group other than water on the metal", "molecules": "W₂H₁₀O₁₂", "free_energy_at_25_C_kJ_per_mol": {"ωB97M-V": -31.7, "PBE0-D3(BJ)": -16.8, "r²SCAN-D4": -46.6, "LC-ωPBE-D3(BJ)": -32.4, "ωB97M-V in C-PCM": -77.4}, "energy_without_thermal_terms_by_ωB97M-V_kJ_per_mol": -108.6, "centre": "W6", "centre's_charge": 2.12, "centre's_neighbours": [{"atoms": "W6–O5", "group": "O(W), which leaves", "length_ang": 1.866, "bond_order": 0.94, "charge": -0.79, "hydrogen_bonds_accepted": 0}, {"atoms": "W6–O7", "group": "O", "length_ang": 1.721, "bond_order": 1.74, "charge": -0.65, "hydrogen_bonds_accepted": 0, "angle_from_the_leaving_atom": 101}, {"atoms": "W6–O8", "group": "OH", "length_ang": 1.941, "bond_order": 0.76, "charge": -0.8, "hydrogen_bonds_accepted": 1, "angle_from_the_leaving_atom": 89}, {"atoms": "W6–O9", "group": "OH₂", "length_ang": 2.409, "bond_order": 0.18, "charge": -0.75, "hydrogen_bonds_accepted": 0, "angle_from_the_leaving_atom": 81}, {"atoms": "W6–O10", "group": "O(O)", "length_ang": 2.036, "bond_order": 0.6, "charge": -0.52, "hydrogen_bonds_accepted": 0, "angle_from_the_leaving_atom": 158}, {"atoms": "W6–O14", "group": "OH", "length_ang": 1.908, "bond_order": 0.88, "charge": -0.77, "hydrogen_bonds_accepted": 0, "angle_from_the_leaving_atom": 101}]}, {"point": "saddle 3", "what": "Between the two ends of its descents, W6–O11 goes from 2.22 to 2.02 Å, W6–O9 breaks and H24 moves from O11 to O14.", "unstable_mode_per_cm": "470i", "that_mode_mostly_changes": ["O14–H24", "O11–H24"], "free_energy_at_25_C_kJ_per_mol": {"ωB97M-V": -13.6, "PBE0-D3(BJ)": -13.1, "r²SCAN-D4": -34.7, "LC-ωPBE-D3(BJ)": -12.7, "ωB97M-V in C-PCM": -41.1}, "energy_without_thermal_terms_by_ωB97M-V_kJ_per_mol": -78.2, "centre": "W6", "centre's_charge": 2.07, "centre's_neighbours": [{"atoms": "W6–O5", "group": "O(W), which leaves", "length_ang": 1.919, "bond_order": 0.73, "charge": -0.82, "hydrogen_bonds_accepted": 0}, {"atoms": "W6–O7", "group": "O", "length_ang": 1.727, "bond_order": 1.69, "charge": -0.69, "hydrogen_bonds_accepted": 0, "angle_from_the_leaving_atom": 101}, {"atoms": "W6–O8", "group": "O", "length_ang": 1.745, "bond_order": 1.59, "charge": -0.75, "hydrogen_bonds_accepted": 1, "angle_from_the_leaving_atom": 107}, {"atoms": "W6–O9", "group": "OH₂", "length_ang": 2.581, "bond_order": 0.13, "charge": -0.73, "hydrogen_bonds_accepted": 1, "angle_from_the_leaving_atom": 79}, {"atoms": "W6–O10", "group": "O(O)", "length_ang": 1.955, "bond_order": 0.69, "charge": -0.46, "hydrogen_bonds_accepted": 0, "angle_from_the_leaving_atom": 132}, {"atoms": "W6–O11", "group": "OH(O)", "length_ang": 2.15, "bond_order": 0.33, "charge": -0.45, "hydrogen_bonds_accepted": 0, "angle_from_the_leaving_atom": 94}], "other_changing_bonds": [{"atoms": "O11–H24", "length_ang": 1.181, "bond_order": 0.45}, {"atoms": "O14–H24", "length_ang": 1.239, "bond_order": 0.39}]}, {"point": "intermediate 3", "what": "an intermediate with the bond whole, and a new group other than water on the metal", "molecules": "W₂H₈O₁₁ + H₂O", "free_energy_at_25_C_kJ_per_mol": {"ωB97M-V": -54.4, "PBE0-D3(BJ)": -40.2, "r²SCAN-D4": -68.6, "LC-ωPBE-D3(BJ)": -52.0, "ωB97M-V in C-PCM": -96.3}, "energy_without_thermal_terms_by_ωB97M-V_kJ_per_mol": -125.7, "centre": "W6", "centre's_charge": 2.13, "centre's_neighbours": [{"atoms": "W6–O5", "group": "O(W), which leaves", "length_ang": 1.85, "bond_order": 0.98, "charge": -0.8, "hydrogen_bonds_accepted": 0}, {"atoms": "W6–O7", "group": "O", "length_ang": 1.724, "bond_order": 1.71, "charge": -0.65, "hydrogen_bonds_accepted": 1, "angle_from_the_leaving_atom": 101}, {"atoms": "W6–O8", "group": "OH", "length_ang": 1.897, "bond_order": 0.89, "charge": -0.77, "hydrogen_bonds_accepted": 0, "angle_from_the_leaving_atom": 111}, {"atoms": "W6–O9", "group": "OH₂", "length_ang": 2.418, "bond_order": 0.18, "charge": -0.75, "hydrogen_bonds_accepted": 0, "angle_from_the_leaving_atom": 80}, {"atoms": "W6–O10", "group": "O(O)", "length_ang": 1.955, "bond_order": 0.67, "charge": -0.47, "hydrogen_bonds_accepted": 1, "angle_from_the_leaving_atom": 96}, {"atoms": "W6–O11", "group": "O(O)", "length_ang": 1.953, "bond_order": 0.68, "charge": -0.47, "hydrogen_bonds_accepted": 0, "angle_from_the_leaving_atom": 137}]}, {"point": "saddle 4", "what": "Between the two ends of its descents, H24 moves from O14 to O5.", "unstable_mode_per_cm": "436i", "that_mode_mostly_changes": ["O5–H24", "O14–H24"], "free_energy_at_25_C_kJ_per_mol": {"ωB97M-V": 4.0, "PBE0-D3(BJ)": 6.6, "r²SCAN-D4": -19.6, "LC-ωPBE-D3(BJ)": 3.3, "ωB97M-V in C-PCM": -17.4}, "energy_without_thermal_terms_by_ωB97M-V_kJ_per_mol": -61.5, "centre": "W6", "centre's_charge": 2.12, "centre's_neighbours": [{"atoms": "W6–O5", "group": "O(W), which leaves", "length_ang": 2.33, "bond_order": 0.23, "charge": -0.86, "hydrogen_bonds_accepted": 1}, {"atoms": "W6–O7", "group": "OH", "length_ang": 1.91, "bond_order": 0.85, "charge": -0.79, "hydrogen_bonds_accepted": 0, "angle_from_the_leaving_atom": 79}, {"atoms": "W6–O8", "group": "O", "length_ang": 1.718, "bond_order": 1.77, "charge": -0.64, "hydrogen_bonds_accepted": 0, "angle_from_the_leaving_atom": 174}, {"atoms": "W6–O9", "group": "OH", "length_ang": 1.889, "bond_order": 0.91, "charge": -0.79, "hydrogen_bonds_accepted": 0, "angle_from_the_leaving_atom": 81}, {"atoms": "W6–O10", "group": "O(O)", "length_ang": 1.951, "bond_order": 0.69, "charge": -0.48, "hydrogen_bonds_accepted": 0, "angle_from_the_leaving_atom": 81}, {"atoms": "W6–O11", "group": "O(O)", "length_ang": 1.945, "bond_order": 0.7, "charge": -0.47, "hydrogen_bonds_accepted": 0, "angle_from_the_leaving_atom": 82}], "other_changing_bonds": [{"atoms": "O5–H24", "length_ang": 1.278, "bond_order": 0.35}, {"atoms": "O14–H24", "length_ang": 1.146, "bond_order": 0.48}]}, {"point": "intermediate 4", "what": "an intermediate with the bond whole, and a new group other than water on the metal", "molecules": "W₂H₈O₁₁ + H₂O", "free_energy_at_25_C_kJ_per_mol": {"ωB97M-V": -34.9, "PBE0-D3(BJ)": -21.1, "r²SCAN-D4": -49.6, "LC-ωPBE-D3(BJ)": -34.8, "ωB97M-V in C-PCM": -71.9}, "energy_without_thermal_terms_by_ωB97M-V_kJ_per_mol": -111.4, "centre": "W6", "centre's_charge": 2.13, "centre's_neighbours": [{"atoms": "W6–O5", "group": "OH(W), which leaves", "length_ang": 2.353, "bond_order": 0.21, "charge": -0.83, "hydrogen_bonds_accepted": 0}, {"atoms": "W6–O7", "group": "OH", "length_ang": 1.896, "bond_order": 0.88, "charge": -0.78, "hydrogen_bonds_accepted": 0, "angle_from_the_leaving_atom": 80}, {"atoms": "W6–O8", "group": "O", "length_ang": 1.714, "bond_order": 1.8, "charge": -0.61, "hydrogen_bonds_accepted": 0, "angle_from_the_leaving_atom": 176}, {"atoms": "W6–O9", "group": "OH", "length_ang": 1.872, "bond_order": 0.96, "charge": -0.76, "hydrogen_bonds_accepted": 0, "angle_from_the_leaving_atom": 80}, {"atoms": "W6–O10", "group": "O(O)", "length_ang": 1.969, "bond_order": 0.64, "charge": -0.45, "hydrogen_bonds_accepted": 1, "angle_from_the_leaving_atom": 79}, {"atoms": "W6–O11", "group": "O(O)", "length_ang": 1.968, "bond_order": 0.64, "charge": -0.45, "hydrogen_bonds_accepted": 1, "angle_from_the_leaving_atom": 82}]}, {"point": "saddle 5", "what": "Between the two ends of its descents, W6–O5 breaks.", "unstable_mode_per_cm": "68i", "that_mode_mostly_changes": ["O5–W6"], "free_energy_at_25_C_kJ_per_mol": {"ωB97M-V": -12.0, "PBE0-D3(BJ)": -6.2, "r²SCAN-D4": -30.3, "LC-ωPBE-D3(BJ)": -11.4, "ωB97M-V in C-PCM": -35.2}, "energy_without_thermal_terms_by_ωB97M-V_kJ_per_mol": -85.4, "centre": "W6", "centre's_charge": 2.16, "centre's_neighbours": [{"atoms": "W6–O5", "group": "OH(W), which leaves", "length_ang": 3.104, "bond_order": 0.03, "charge": -0.83, "hydrogen_bonds_accepted": 1}, {"atoms": "W6–O7", "group": "OH", "length_ang": 1.874, "bond_order": 0.95, "charge": -0.76, "hydrogen_bonds_accepted": 0, "angle_from_the_leaving_atom": 58}, {"atoms": "W6–O8", "group": "O", "length_ang": 1.71, "bond_order": 1.79, "charge": -0.63, "hydrogen_bonds_accepted": 0, "angle_from_the_leaving_atom": 164}, {"atoms": "W6–O9", "group": "OH", "length_ang": 1.846, "bond_order": 1.04, "charge": -0.75, "hydrogen_bonds_accepted": 0, "angle_from_the_leaving_atom": 77}, {"atoms": "W6–O10", "group": "O(O)", "length_ang": 1.961, "bond_order": 0.65, "charge": -0.44, "hydrogen_bonds_accepted": 1, "angle_from_the_leaving_atom": 81}, {"atoms": "W6–O11", "group": "O(O)", "length_ang": 1.967, "bond_order": 0.64, "charge": -0.45, "hydrogen_bonds_accepted": 1, "angle_from_the_leaving_atom": 84}]}, {"point": "the products' complex", "molecules": "WH₇O₆⁺ + WHO₅⁻ + H₂O", "free_energy_at_25_C_kJ_per_mol": {"ωB97M-V": -22.0, "PBE0-D3(BJ)": -17.5, "r²SCAN-D4": -37.5, "LC-ωPBE-D3(BJ)": -22.9, "ωB97M-V in C-PCM": -38.2}, "energy_without_thermal_terms_by_ωB97M-V_kJ_per_mol": -100.1, "centre": "W6", "centre's_charge": 2.11, "centre's_neighbours": [{"atoms": "W6–O5", "group": "OH₂(W), which leaves", "length_ang": 3.99, "bond_order": 0, "charge": -0.74, "hydrogen_bonds_accepted": 0}, {"atoms": "W6–O7", "group": "O", "length_ang": 1.736, "bond_order": 1.64, "charge": -0.74, "hydrogen_bonds_accepted": 0}, {"atoms": "W6–O8", "group": "O", "length_ang": 1.751, "bond_order": 1.54, "charge": -0.75, "hydrogen_bonds_accepted": 1}, {"atoms": "W6–O9", "group": "OH", "length_ang": 1.929, "bond_order": 0.76, "charge": -0.81, "hydrogen_bonds_accepted": 1}, {"atoms": "W6–O10", "group": "O(O)", "length_ang": 2.007, "bond_order": 0.54, "charge": -0.49, "hydrogen_bonds_accepted": 1}, {"atoms": "W6–O11", "group": "O(O)", "length_ang": 1.965, "bond_order": 0.65, "charge": -0.46, "hydrogen_bonds_accepted": 1}]}], "barrier": {"at_25_C_kJ_per_mol": {"ωB97M-V": 58.4, "PBE0-D3(BJ)": 46.9, "r²SCAN-D4": 48.9, "LC-ωPBE-D3(BJ)": 55.3, "ωB97M-V in C-PCM": 78.9}, "range_over_the_methods_kJ_per_mol": 32.0, "that_range_as_percent_of_ωB97M-V's_barrier": 55, "by_ωB97M-V_it_runs": "from intermediate 3 to saddle 4", "its_parts_by_ωB97M-V_kJ_per_mol": {"energy_in_a_vacuum": 179.0, "the_continuum": -114.8, "zero_point_energy": -7.6, "thermal_enthalpy": -3.2, "minus_T_times_entropy": 4.9}, "the_same_rise_by_the_structures'_B3LYP-D4_kJ_per_mol": 44.4}, "rates": [{"celsius": 25, "barrier_by_ωB97M-V_kJ_per_mol": 58.4, "log10_of_the_rate_per_second_with_1_mol_per_L_of_etchant": {"ωB97M-V": 2.6, "PBE0-D3(BJ)": 4.6, "r²SCAN-D4": 4.2, "LC-ωPBE-D3(BJ)": 3.1, "ωB97M-V in C-PCM": -1.0}}, {"celsius": 80, "barrier_by_ωB97M-V_kJ_per_mol": 59.6, "log10_of_the_rate_per_second_with_1_mol_per_L_of_etchant": {"ωB97M-V": 4.0, "PBE0-D3(BJ)": 5.7, "r²SCAN-D4": 5.4, "LC-ωPBE-D3(BJ)": 4.5, "ωB97M-V in C-PCM": 1.0}}], "another_path": {"mechanism": "binding first: the metal takes a new group, beside its waters or in place of one, and the bond breaks afterwards", "points": ["the reactants' complex", "saddle 1", "intermediate 1", "saddle 2", "intermediate 2", {"point": "saddle 6", "what": "Between the two ends of its descents, W6–O5 breaks.", "unstable_mode_per_cm": "56i", "that_mode_mostly_changes": ["O5–W6"], "free_energy_at_25_C_kJ_per_mol": {"ωB97M-V": 11.9, "PBE0-D3(BJ)": 27.1, "r²SCAN-D4": 3.1, "LC-ωPBE-D3(BJ)": 13.3, "ωB97M-V in C-PCM": -20.2}, "energy_without_thermal_terms_by_ωB97M-V_kJ_per_mol": -64.9, "centre": "W6", "centre's_charge": 2.08, "centre's_neighbours": [{"atoms": "W6–O5", "group": "O(W), which leaves", "length_ang": 3.156, "bond_order": 0.03, "charge": -0.71, "hydrogen_bonds_accepted": 1}, {"atoms": "W6–O7", "group": "O", "length_ang": 1.729, "bond_order": 1.73, "charge": -0.68, "hydrogen_bonds_accepted": 0, "angle_from_the_leaving_atom": 81}, {"atoms": "W6–O8", "group": "O", "length_ang": 1.729, "bond_order": 1.68, "charge": -0.71, "hydrogen_bonds_accepted": 0, "angle_from_the_leaving_atom": 172}, {"atoms": "W6–O10", "group": "O(O)", "length_ang": 1.96, "bond_order": 0.72, "charge": -0.49, "hydrogen_bonds_accepted": 0, "angle_from_the_leaving_atom": 66}, {"atoms": "W6–O12", "group": "OH₂", "length_ang": 2.243, "bond_order": 0.27, "charge": -0.74, "hydrogen_bonds_accepted": 0, "angle_from_the_leaving_atom": 82}, {"atoms": "W6–O14", "group": "OH", "length_ang": 1.951, "bond_order": 0.7, "charge": -0.81, "hydrogen_bonds_accepted": 1, "angle_from_the_leaving_atom": 75}]}, "the products' complex"], "barrier_at_25_C_kJ_per_mol": {"ωB97M-V": 66.3, "PBE0-D3(BJ)": 67.3, "r²SCAN-D4": 71.7, "LC-ωPBE-D3(BJ)": 65.3, "ωB97M-V in C-PCM": 76.0}}, "ways_into_side_wells": [{"from": "intermediate 2", "to": "an intermediate with the bond whole, and a new group other than water on the metal", "point": "saddle 7", "what": "Between the two ends of its descents, H24 moves from O14 to O5.", "unstable_mode_per_cm": "592i", "that_mode_mostly_changes": ["O5–H24", "O14–H24"], "free_energy_at_25_C_kJ_per_mol": {"ωB97M-V": 30.8, "PBE0-D3(BJ)": 31.7, "r²SCAN-D4": 11.2, "LC-ωPBE-D3(BJ)": 27.3, "ωB97M-V in C-PCM": 12.3}, "energy_without_thermal_terms_by_ωB97M-V_kJ_per_mol": -35.8, "centre": "W6", "centre's_charge": 2.09, "centre's_neighbours": [{"atoms": "W6–O5", "group": "O(W), which leaves", "length_ang": 1.952, "bond_order": 0.66, "charge": -0.84, "hydrogen_bonds_accepted": 1}, {"atoms": "W6–O7", "group": "O", "length_ang": 1.731, "bond_order": 1.67, "charge": -0.72, "hydrogen_bonds_accepted": 0, "angle_from_the_leaving_atom": 115}, {"atoms": "W6–O8", "group": "O", "length_ang": 1.738, "bond_order": 1.67, "charge": -0.71, "hydrogen_bonds_accepted": 0, "angle_from_the_leaving_atom": 133}, {"atoms": "W6–O9", "group": "OH₂", "length_ang": 2.166, "bond_order": 0.35, "charge": -0.71, "hydrogen_bonds_accepted": 0, "angle_from_the_leaving_atom": 78}, {"atoms": "W6–O11", "group": "O(O)", "length_ang": 1.952, "bond_order": 0.75, "charge": -0.47, "hydrogen_bonds_accepted": 0, "angle_from_the_leaving_atom": 88}], "other_changing_bonds": [{"atoms": "O5–H24", "length_ang": 1.247, "bond_order": 0.38}, {"atoms": "O14–H24", "length_ang": 1.172, "bond_order": 0.45}]}, {"from": "intermediate 1", "to": "an intermediate with the bond whole, and a new group other than water on the metal", "point": "saddle 8", "what": "Between the two ends of its descents, H24 moves from O14 to O5.", "unstable_mode_per_cm": "691i", "that_mode_mostly_changes": ["O5–H24", "O14–H24"], "free_energy_at_25_C_kJ_per_mol": {"ωB97M-V": 18.4, "PBE0-D3(BJ)": 19.6, "r²SCAN-D4": 3.6, "LC-ωPBE-D3(BJ)": 16.0, "ωB97M-V in C-PCM": 6.4}, "energy_without_thermal_terms_by_ωB97M-V_kJ_per_mol": -42.8, "centre": "W6", "centre's_charge": 2.05, "centre's_neighbours": [{"atoms": "W6–O5", "group": "OH(W), which leaves", "length_ang": 2.324, "bond_order": 0.22, "charge": -0.82, "hydrogen_bonds_accepted": 0}, {"atoms": "W6–O7", "group": "O", "length_ang": 1.732, "bond_order": 1.69, "charge": -0.7, "hydrogen_bonds_accepted": 0, "angle_from_the_leaving_atom": 165}, {"atoms": "W6–O8", "group": "O", "length_ang": 1.734, "bond_order": 1.65, "charge": -0.72, "hydrogen_bonds_accepted": 0, "angle_from_the_leaving_atom": 89}, {"atoms": "W6–O9", "group": "OH", "length_ang": 1.927, "bond_order": 0.78, "charge": -0.83, "hydrogen_bonds_accepted": 0, "angle_from_the_leaving_atom": 79}, {"atoms": "W6–O11", "group": "OH(O)", "length_ang": 2.524, "bond_order": 0.14, "charge": -0.39, "hydrogen_bonds_accepted": 0, "angle_from_the_leaving_atom": 80}, {"atoms": "W6–O12", "group": "OH", "length_ang": 1.957, "bond_order": 0.71, "charge": -0.82, "hydrogen_bonds_accepted": 1, "angle_from_the_leaving_atom": 78}], "other_changing_bonds": [{"atoms": "O5–H24", "length_ang": 1.192, "bond_order": 0.43}, {"atoms": "O14–H24", "length_ang": 1.219, "bond_order": 0.4}]}], "net_reaction": {"about": "That bond's reaction with the neutral reagent, between separate molecules in the continuum with no explicit water, each at 1 mol/L but for water, which is pure. Against eight measured equilibria, ωB97M-V's net reactions are 28 kJ/mol (109%) too favourable for the four in which HF replaces a borate's OH, and 6 (47%) off on average for the rest.", "smiles": "OO + [O]=[W](=[O])([OH])[O][W](=[O])(=[O])[OH] >> [O]=[W](=[O])([OH])[OH] + [O]=[W](=[O])([OH])[O]O", "free_energy_at_25_C_kJ_per_mol": {"ωB97M-V": 18.3, "PBE0-D3(BJ)": 21.1, "r²SCAN-D4": 9.4, "LC-ωPBE-D3(BJ)": 25.3, "CCSD(T)": 23.8, "ωB97M-V in C-PCM": 10.6}, "energy_without_thermal_terms_by_ωB97M-V_kJ_per_mol": 23.0}, "other_saddles_or_held_points": {"about": "These are the structures' own B3LYP-D4 energies, with no thermal terms, above the reactants' complex. None is on the paths above.", "list": [{"between": ["the products' complex", "an intermediate with the bond whole, and a new group other than water on the metal"], "is_a_saddle": true, "energy_kJ_per_mol": 53.5, "changing_bonds_ang": ["O–W 3.20"]}, {"between": ["intermediate 4", "intermediate 2"], "is_a_saddle": true, "energy_kJ_per_mol": 58.9, "changing_bonds_ang": ["O–H 1.80", "O–H 1.24", "O–H 1.18"]}, {"between": ["intermediate 4", "an intermediate with the bond whole, and a new group other than water on the metal"], "is_a_saddle": true, "energy_kJ_per_mol": 64.7, "changing_bonds_ang": ["O–H 1.31", "O–H 1.13"]}, {"between": ["the reactants' complex", "an intermediate with the bond whole, and a new group other than water on the metal"], "is_a_saddle": true, "energy_kJ_per_mol": 65.1, "changing_bonds_ang": ["W–O 3.11"]}]}, "starts_in_the_search": 7109, "series": ["MO₂(OH)–OMO₂OH, in which what changes is the element M", "WO₂(OH)–OWO₂OH with each etchant"], "structures_ang": {"the separate cluster": ["O -0.228 2.588 -0.839", "W -0.956 1.049 -1.123", "O -0.570 0.574 -2.736", "O -2.811 1.260 -0.918", "O -0.239 -0.227 0.076", "W 1.154 -0.671 1.278", "O 2.332 -1.953 0.576", "O 2.083 0.738 1.639", "O 0.449 -1.233 2.748", "H -3.438 0.774 -1.482", "H 2.223 -2.899 0.780"], "the reactants' complex": ["O -0.427 -2.643 -1.266", "W -1.217 -1.147 -1.676", "O -0.261 -0.339 -2.886", "O -2.927 -1.443 -2.405", "O -1.287 -0.094 -0.183", "W -0.757 0.727 1.553", "O -0.610 -0.778 2.427", "O -2.308 1.343 2.010", "O 0.283 1.912 2.654", "O 0.959 -2.906 1.818", "O 1.566 -2.413 0.610", "O 1.337 0.303 0.716", "O -0.528 2.450 0.046", "O 1.328 1.588 -1.681", "H -3.454 -2.225 -2.161", "H 1.245 1.778 2.647", "H 0.389 -2.143 2.103", "H 0.894 -2.625 -0.086", "H 1.501 -0.671 0.633", "H 1.529 0.706 -0.165", "H -0.255 3.282 0.466", "H 0.131 2.280 -0.681", "H 1.982 2.089 -2.191", "H 0.886 0.969 -2.301"], "saddle 1": ["O 1.927 -1.879 -0.797", "W 1.249 -0.559 -1.722", "O 0.943 -1.237 -3.286", "O 2.829 0.436 -2.212", "O -0.536 -0.644 -0.961", "W -1.801 -1.006 0.376", "O -2.395 -2.616 0.143", "O -3.117 0.008 -0.126", "O -1.895 -0.540 2.257", "O -1.198 2.078 2.261", "O -0.814 1.883 0.894", "O 0.312 1.475 -2.290", "O 1.577 0.770 0.190", "O 0.154 -1.993 1.313", "H 3.246 0.973 -1.519", "H -1.530 1.169 2.485", "H -1.315 -1.031 2.862", "H -1.542 2.279 0.381", "H -0.486 1.724 -1.793", "H 0.902 2.246 -2.272", "H 0.749 1.215 0.485", "H 1.867 0.231 0.944", "H 0.879 -2.127 0.658", "H -0.003 -2.857 1.727"], "intermediate 1": ["O 0.883 -1.231 -1.653", "W -0.737 -0.551 -1.676", "O -0.766 0.402 -3.124", "O -1.774 -2.032 -2.353", "O -0.449 0.806 -0.350", "W 0.366 1.322 1.301", "O -0.080 -0.117 2.214", "O -0.719 2.548 1.853", "O 1.927 1.889 2.282", "O 2.237 -1.383 1.396", "O 2.105 -0.272 0.495", "O -2.879 0.133 -1.114", "O -1.180 -1.771 0.301", "O 1.488 2.507 -0.271", "H -2.074 -2.734 -1.755", "H 2.772 1.434 2.140", "H 1.407 -1.299 1.921", "H 1.759 -0.698 -0.345", "H -2.950 0.628 -0.280", "H -3.560 -0.559 -1.080", "H -0.848 -1.300 1.102", "H -0.753 -2.642 0.316", "H 2.427 2.711 -0.125", "H 1.396 2.211 -1.193"], "saddle 2": ["O 0.935 3.333 -0.580", "W 1.124 1.718 -0.051", "O 0.743 0.688 -1.845", "O 2.943 1.498 -0.626", "O -0.643 1.197 0.229", "W -2.263 0.087 0.056", "O -2.865 0.775 -1.421", "O -3.219 0.839 1.299", "O -3.137 -1.637 0.093", "O -0.868 -1.040 -1.378", "O -0.005 -2.096 -0.893", "O 1.540 1.986 1.788", "O 1.465 -0.511 0.721", "O -1.045 -0.963 1.739", "H 3.342 0.622 -0.743", "H -2.941 -2.243 -0.640", "H -1.210 -1.914 1.841", "H -0.604 -2.634 -0.343", "H 1.790 2.875 2.089", "H -0.017 -0.166 -1.720", "H 2.355 -0.761 1.018", "H 1.504 0.407 -2.376", "H 1.149 -1.208 0.092", "H -0.072 -0.855 1.650"], "intermediate 2": ["O -0.136 0.831 -2.501", "W -0.157 -0.860 -2.070", "O -1.556 -1.494 -2.871", "O 1.157 -1.609 -3.263", "O -0.919 -0.623 -0.277", "W -1.083 0.303 1.334", "O -1.490 -0.979 2.409", "O 0.852 0.341 1.477", "O -0.677 2.165 -0.139", "O -0.909 1.853 2.643", "O 0.364 2.195 3.207", "O 1.775 -0.492 -0.853", "O 0.182 -2.927 -1.047", "O -2.825 1.057 1.139", "H 2.091 -1.368 -3.157", "H 0.056 2.725 0.163", "H -0.433 1.870 -1.046", "H 0.120 -2.922 -0.077", "H 2.337 -1.273 -0.723", "H 1.582 -0.136 0.059", "H 1.023 -3.366 -1.262", "H -2.914 1.929 0.717", "H 1.210 1.041 2.066", "H 0.349 1.740 4.071"], "saddle 3": ["O 1.221 0.736 1.751", "W -0.222 1.520 1.183", "O -1.500 0.768 2.085", "O -0.391 3.318 1.800", "O -0.647 0.923 -0.555", "W 0.023 0.204 -2.203", "O -1.043 0.934 -3.350", "O 1.564 0.967 -2.498", "O 1.529 -1.004 -0.491", "O 0.161 -1.631 -2.865", "O -1.002 -1.669 -1.956", "O 1.318 2.820 -0.092", "O -1.867 -2.030 1.954", "O -0.307 -2.906 0.000", "H -1.103 3.503 2.435", "H 2.388 -1.196 -0.900", "H 1.721 -0.446 0.290", "H -1.748 -1.061 2.059", "H 0.942 3.644 -0.444", "H 1.667 2.344 -0.871", "H -1.660 -2.406 2.824", "H 0.543 -2.415 0.098", "H -0.886 -2.598 0.763", "H -0.700 -2.321 -1.019"], "intermediate 3": ["O 1.169 2.429 1.626", "W -0.054 1.800 0.579", "O 0.279 2.532 -0.974", "O -1.510 2.876 1.223", "O 0.793 0.070 0.124", "W 1.048 -1.391 -0.982", "O 1.392 -2.631 0.164", "O 2.733 -1.317 -1.852", "O 0.778 0.363 -2.625", "O -0.846 -1.654 -1.390", "O 0.046 -2.311 -2.383", "O 0.585 -1.716 2.784", "O -0.881 0.379 2.127", "O -1.879 0.790 -0.516", "H -2.359 2.860 0.750", "H 0.569 1.234 -2.215", "H 0.069 0.193 -3.266", "H -1.230 0.786 2.935", "H 0.088 -2.408 3.247", "H 0.880 -2.130 1.947", "H -0.333 -0.420 2.398", "H 2.807 -0.794 -2.669", "H -1.622 0.066 -1.123", "H -2.523 0.393 0.093"], "saddle 4": ["O -0.391 -1.653 2.356", "W 0.504 -0.218 1.960", "O 2.406 -0.378 2.061", "O 0.275 0.850 3.314", "O -0.340 0.700 0.570", "W 0.550 2.305 -0.865", "O 0.695 3.193 0.820", "O 1.328 3.525 -1.792", "O 1.814 0.930 -1.146", "O -1.347 2.642 -1.171", "O -0.798 1.588 -2.071", "O 1.095 -1.478 -0.132", "O -1.166 -2.335 -1.436", "O -2.369 -0.305 -0.293", "H 0.197 2.864 1.587", "H -2.915 -0.605 0.454", "H 1.614 -0.010 -0.898", "H 2.878 -1.102 1.620", "H 1.720 -2.218 -0.071", "H 0.301 -1.829 -0.607", "H -1.123 -2.301 -2.406", "H -1.467 -3.233 -1.219", "H -2.030 -1.131 -0.759", "H -1.429 0.200 0.124"], "intermediate 4": ["O -0.668 -1.262 2.833", "W 0.516 -0.653 1.726", "O 1.998 -1.801 2.147", "O 1.093 0.841 2.423", "O -0.752 0.339 0.498", "W -0.769 2.420 -0.601", "O -2.627 2.185 -0.297", "O -0.862 3.967 -1.333", "O 0.168 2.878 0.953", "O -0.599 1.203 -2.139", "O 0.719 1.597 -1.590", "O -0.022 -2.317 0.291", "O 1.875 -0.285 -0.080", "O -0.493 -1.587 -2.174", "H -3.036 1.343 -0.039", "H -0.540 -0.603 -2.178", "H 0.591 2.212 1.559", "H 1.858 -2.761 2.169", "H -0.780 -2.855 0.569", "H -0.175 -2.071 -0.678", "H 1.481 0.334 -0.749", "H 2.198 -1.063 -0.561", "H 0.212 -1.811 -2.800", "H -1.385 -0.247 0.053"], "saddle 5": ["O -1.721 1.654 2.614", "W -1.063 0.217 1.891", "O -2.581 -0.989 2.000", "O -0.113 -0.515 3.140", "O 0.386 1.044 0.835", "W 1.140 0.914 -2.173", "O 0.942 2.541 -1.265", "O 1.677 1.291 -3.751", "O 2.563 0.060 -1.365", "O -0.772 0.504 -2.326", "O 0.046 -0.722 -2.158", "O 2.374 -1.583 0.601", "O -0.416 -1.502 0.414", "O -2.198 0.803 -0.039", "H 0.628 2.348 -0.339", "H -1.699 0.704 -0.889", "H 2.505 -0.616 -0.593", "H -3.313 -0.829 1.384", "H 2.777 -2.448 0.427", "H 1.408 -1.748 0.669", "H -1.004 -2.274 0.446", "H -0.311 -1.262 -0.542", "H -2.521 1.719 -0.021", "H 1.267 0.691 1.039"], "the products' complex": ["O 0.524 -0.744 -2.024", "W 0.831 1.476 -1.649", "O 1.058 3.063 -1.002", "O -0.915 1.202 -0.530", "O 1.617 0.534 0.259", "W -1.372 -1.988 1.047", "O -2.127 -3.514 1.384", "O -2.295 -1.087 -0.137", "O -1.638 -0.926 2.635", "O 0.604 -1.722 1.273", "O 0.248 -2.483 0.051", "O -0.010 1.713 -3.144", "O 2.623 1.153 -2.233", "O -1.042 1.726 1.969", "H -0.918 1.472 0.462", "H -1.146 -1.168 3.439", "H -0.176 1.956 2.341", "H 0.461 -1.397 -1.279", "H -0.200 -0.954 -2.635", "H 1.197 -0.275 0.667", "H 2.783 0.424 -2.854", "H -1.434 0.356 -0.579", "H -1.243 0.827 2.319", "H 2.571 0.354 0.223"], "saddle 6": ["O -2.730 0.687 1.381", "W -1.021 0.455 1.276", "O -0.419 1.485 2.790", "O -1.130 -1.256 0.275", "O -0.501 1.534 0.002", "W 1.091 0.560 -2.542", "O 1.320 2.262 -2.732", "O 1.779 -0.149 -3.961", "O -1.049 -1.139 2.961", "O -0.856 0.544 -2.759", "O -1.592 1.736 -2.443", "O 0.452 -1.448 -1.772", "O 1.156 -0.287 1.298", "O 2.310 0.300 -1.041", "H -2.022 -1.613 0.143", "H -0.930 -2.054 2.655", "H 1.287 -1.222 1.522", "H -1.410 1.829 -1.472", "H 1.172 -2.059 -1.546", "H -0.173 -1.423 -0.976", "H -0.826 1.370 3.663", "H 1.621 -0.133 0.431", "H 2.910 1.042 -0.861", "H -0.439 -1.020 3.708"], "saddle 7": ["O 2.104 0.372 1.183", "W 0.830 1.523 0.845", "O -0.359 1.515 2.111", "O 1.841 3.091 1.303", "O -0.195 0.117 -0.258", "W -2.070 -0.423 -0.191", "O -2.554 -1.531 -1.430", "O -3.305 -0.287 1.024", "O -1.127 -1.921 1.057", "O -1.753 1.612 -2.137", "O -2.541 1.305 -0.967", "O 0.438 2.462 -0.882", "O 1.484 -2.295 0.807", "O 1.223 -1.290 -1.611", "H 1.409 3.960 1.317", "H -1.625 -2.711 1.326", "H -0.153 -2.151 0.969", "H 1.849 -1.437 1.126", "H 0.761 3.373 -0.954", "H 0.698 -1.794 -2.258", "H -0.918 1.997 -1.729", "H 1.976 -3.000 1.257", "H 1.475 -1.922 -0.882", "H 0.512 -0.564 -1.026"], "saddle 8": ["O -1.548 2.954 -0.052", "W -1.535 1.479 -0.962", "O -3.001 0.614 -0.629", "O -1.387 1.933 -2.786", "O -0.115 0.418 -0.385", "W 2.057 1.135 0.024", "O 3.710 1.271 0.524", "O 1.747 2.558 -0.916", "O 1.216 1.510 1.717", "O 2.703 -2.109 0.486", "O 2.099 -1.063 1.265", "O 2.317 -0.235 -1.350", "O -2.993 -1.479 1.304", "O -0.521 -1.744 0.596", "H -1.805 1.380 -3.469", "H 0.249 1.590 1.723", "H -0.462 -2.468 -0.050", "H 1.169 -1.375 1.358", "H 2.673 -1.689 -0.414", "H 1.548 -0.418 -1.914", "H -3.120 -1.162 2.212", "H -3.189 -0.709 0.730", "H -1.480 -1.718 0.943", "H -0.332 -0.672 0.046"]}, "run_times": ["search by a learned potential (OrbMol-v2) plus a model of solvation (24 atoms): 865 s on 32 vCPUs (AMD EPYC).", "convergence of saddles, with the descents to their ends, by B3LYP-D4 in C-PCM water, in PySCF, 23 runs (24 atoms): 244 to 1,660 s each on 16 vCPUs (AMD EPYC, Intel Xeon).", "relaxation of the lowest candidates by B3LYP-D4 in C-PCM water, in PySCF, 14 runs (24 atoms): 120 to 837 s each on 16 vCPUs (AMD EPYC, Intel Xeon).", "search by a learned potential (OrbMol-v2) plus a model of solvation, 5 runs (11 to 24 atoms): 97 to 2,020 s each on 16 vCPUs (AMD EPYC, Intel Xeon).", "vibrations by B3LYP-D4 in C-PCM water, in PySCF, 17 runs (24 atoms): 433 to 944 s each on 32 vCPUs (AMD EPYC, Intel Xeon).", "def2-TZVPD single points in PySCF, in four functionals in SMD water, and in ωB97M-V also in C-PCM and a vacuum, 27 runs (24 atoms): 645 to 1,163 s each on 8 vCPUs (AMD EPYC, Intel Xeon).", "relaxation of the lowest candidates by B3LYP-D4 in C-PCM water, in PySCF (11 atoms): 675 s on 8 vCPUs (Intel Xeon).", "vibrations by B3LYP-D4 in C-PCM water, in PySCF (11 atoms): 156 s on 16 vCPUs (AMD EPYC).", "relaxation of the lowest candidates by B3LYP-D4 in C-PCM water, in PySCF, 4 runs (4 to 13 atoms): 19 to 207 s each on 4 vCPUs (AMD EPYC, Intel Xeon).", "vibrations by B3LYP-D4 in C-PCM water, in PySCF, 4 runs (4 to 13 atoms): 13 to 184 s each on 4 vCPUs (AMD EPYC, Intel Xeon).", "search by a learned potential (OrbMol-v2) plus a model of solvation, 3 runs (4 to 8 atoms): 60 to 216 s each on 4 vCPUs (AMD EPYC, Intel Xeon).", "def2-TZVPD single points in PySCF, in four functionals in SMD water, and in ωB97M-V also in C-PCM and a vacuum, 5 runs (4 to 13 atoms): 22 to 511 s each on 4 vCPUs (AMD EPYC, Intel Xeon)."]}